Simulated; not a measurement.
{"formula": "Rb2MnS2", "space_group": "Ibam", "property": "altermagnetism and spin splitting", "method": {"name": "r²SCAN+rVV10", "program": "dft", "known_error": "Its classing of a given order agreed with a second analysis for all 137 antiferromagnets in our tests, so it is as sure as the calculated order and structure."}, "notes": ["These values belong to the calculated collinear order, which may well not be the real one, and another order would have others.", "The remaining notes are on the crystal's structure and ground state.", "Without a U, the gap in r²SCAN+rVV10 of a compound with moments on an open d shell can be several times too narrow.", "r²SCAN+rVV10 can choose the wrong magnetic order, or give one to a crystal that really has none."], "structure": {"cell": {"a": 7.072, "b": 13.127, "c": 6.184}, "sites": [["Rb", "8j", 0.1561, 0.3516, 0], ["Mn", "4a", 0, 0, 0.25], ["S", "8j", 0.1856, 0.0997, 0]], "relaxed_in": "r²SCAN+rVV10", "starting_structure": "a measured one from the Crystallography Open Database"}, "values": {"is_altermagnet": false, "largest_spin_moment_within_a_sphere_μB": 4.07}, "ground_state": {"method": "r²SCAN+rVV10", "program": "dft", "energy_above_hull_meV_per_atom": 0, "magnetic_order": "antiferromagnetic"}, "notes_on_the_results": {"notes": ["In the calculated order, spins are opposed in all of the Mn–Mn pairs at 3.09 Å. The real crystal's pattern can be another.", "It isn't an altermagnet, since an inversion takes one spin's atoms to the other's, which makes the two spins' bands the same at every k-point. None of the orders that were searched is one."]}}